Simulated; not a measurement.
{"formula": "YBi3Cr4O12", "space_group": "Pm", "property": "magnetic ordering temperature, exchange couplings and magnons", "method": {"name": "r²SCAN linear response, with a classical Monte Carlo", "program": "The DFT code and UppASD 6.0.2"}, "notes": ["The spins are turned slightly, with all the electrons free to relax, and the energy is mapped on E = −Σ J e·e over pairs of unit vectors, so a positive J favours parallel spins.", "The magnons are from linear spin-wave theory without anisotropy.", "The response leaves out the U with which the crystal was relaxed.", "The Curie–Weiss temperature is much rougher than an ordering temperature, and can have the wrong sign where couplings compete.", "A coupling's neighbours are the number of such pairs that an atom of its first site has, on average.", "With the same couplings, quantum spins S would have mean-field and Curie–Weiss temperatures (S + 1)/S times as large as these classical ones.", "An element's sites are numbered as they come in the structure.", "The values leave out spin–orbit coupling.", "The remaining notes are on the crystal's structure and ground state.", "In our tests on oxides, the gap in r²SCAN with a U missed measured ones by 0.5 eV on average, and was about as often too wide as too narrow.", "With spin–orbit coupling a gap in r²SCAN+U is usually too narrow, so it needn't be nearer the real one than the gap without.", "r²SCAN+U can choose the wrong magnetic order, or give one to a crystal that really has none."], "structure": {"cell": {"a": 5.367, "b": 7.697, "c": 5.566, "beta": 90.03}, "sites": [["Y", "1a", -0.0003, 0, 0.0013], ["Bi", "1a", 0.4752, 0, 0.5101], ["Bi", "1b", 0.4964, 0.5, 0.6098], ["Bi", "1b", 0.9783, 0.5, 0.1077], ["Cr", "2c", 0.4846, 0.2467, 0.063], ["Cr", "2c", 0.9847, 0.2476, 0.5616], ["O", "1a", 0.5868, 0, 0.0862], ["O", "1a", 0.8948, 0, 0.5967], ["O", "1b", 0.076, 0.5, 0.538], ["O", "1b", 0.3952, 0.5, 0.0406], ["O", "2c", 0.1788, 0.1987, 0.2603], ["O", "2c", 0.2771, 0.1983, 0.7732], ["O", "2c", 0.6796, 0.292, 0.3636], ["O", "2c", 0.7885, 0.2893, 0.8621]], "relaxed_in": "r²SCAN+U (U = 1 eV on Cr)", "starting_structure": "a guess, made by putting other elements into another crystal's structure, and relaxing or resizing it with learned potentials"}, "values": {"neel_temperature_K": 96, "mean_field_temperature_K": 136, "curie_weiss_temperature_K": -141, "model_keeps_the_order": true, "magnon_bandwidth_meV": 26, "fastest_magnon_speed_km_per_s": 8.9, "slowest_magnon_speed_km_per_s": 7.1, "mean_spins_with_what_they_induce_μB": {"Cr1": 2.94, "Cr2": 2.94}, "chief_couplings": [{"pair": "Cr1–Cr1", "distance_Å": 3.8, "neighbours": 1, "spins": "opposed", "J_meV": -3.1}, {"pair": "Cr1–Cr1", "distance_Å": 3.9, "neighbours": 1, "spins": "opposed", "J_meV": -5.7}, {"pair": "Cr1–Cr1", "distance_Å": 5.57, "neighbours": 2, "spins": "parallel", "J_meV": -0.5}, {"pair": "Cr2–Cr2", "distance_Å": 3.81, "neighbours": 1, "spins": "opposed", "J_meV": -4.8}, {"pair": "Cr2–Cr2", "distance_Å": 3.88, "neighbours": 1, "spins": "opposed", "J_meV": -5.0}, {"pair": "Cr1–Cr2", "distance_Å": 3.87, "neighbours": 4, "spins": "opposed", "J_meV": {"from": -8.3, "to": -5.4}}, {"pair": "Cr1–Cr2", "distance_Å": 5.49, "neighbours": 1, "spins": "parallel", "J_meV": -0.29}, {"pair": "Cr1–Cr2", "distance_Å": 5.49, "neighbours": 3, "spins": "parallel", "J_meV": -0.17}]}, "ground_state": {"method": "r²SCAN+U", "program": "dft", "energy_above_hull_meV_per_atom": 19, "magnetic_order": "antiferromagnetic"}, "notes_on_the_results": {"notes": ["In this calculation it is an insulator.", "All of one atom's couplings add up to: Cr1 +34.3, Cr2 +36.0 meV. In such a sum each counts as positive where it favours this order. The model fades them out between 7 and 14 Å, and each sum is of the faded ones, though the chief couplings are given whole. In the model, parallel spins lie 36 meV per spin above this order, with the structure held.", "In the model this order is stable against every small turn, so no spiral, canting or other order lies lower.", "The response is on a k-mesh of 90 points, with a smearing of 0.05 eV.", "For Cr, Mn, Fe and Ni, r²SCAN's couplings are usually too strong (judging by Alaei et al., arXiv:2504.15764). Classical spins order too low, which partly hides that in the temperature."]}, "run_times": {"this_property": ["r²SCAN single point (20 atoms, 72 k-points, spin-polarised, light settings): 18 s on 16 vCPUs (AMD EPYC).", "r²SCAN single point with exchange couplings (20 atoms, 90 k-points, spin-polarised): 3.7 min on 16 vCPUs (Intel Xeon).", "UppASD, classical Heisenberg Monte Carlo temperature scan with the model's ground state and spin waves (4 spins and 396 couplings per cell, supercells of some thousands of spins): 1.7 min on 2 vCPUs (AMD EPYC).", "Together these used 68 vCPU-minutes."]}}